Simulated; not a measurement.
{"formula": "CdZnSeS", "space_group": "P3m1", "property": "elastic stiffness", "method": {"name": "r²SCAN, from the stresses under strains of about 1% with the atoms relaxed, at 0 K", "program": "dft", "known_error": "In our tests of r²SCAN on semiconductors and insulators without moments, the bulk modulus was typically 6% from the measured one (167 crystals), and the shear modulus 4%, mostly too high (57)."}, "notes": ["The constants are the independent ones, in Voigt's notation, with x along a and y in the plane of a and b.", "The first three moduli are a polycrystal's, as Hill's means of Reuss's and Voigt's bounds, and they give the sound speeds and the Debye temperature. The hydrostatic bulk modulus is a single crystal's, in the limit of zero pressure. The minimum conductivity is Cahill's estimate of what vibrations alone would carry in the same solid fully disordered, at high temperature, and isn't the crystal's.", "An elastically stable crystal can still have unstable vibrations.", "The remaining notes are on the crystal's structure and ground state.", "The gap in r²SCAN is typically 20 to 30% too narrow, by our tests."], "structure": {"cell": {"a": 4.074, "c": 6.691}, "sites": [["Cd", "1a", 0, 0, 0], ["Zn", "1b", "1/3", "2/3", 0.4852], ["Se", "1a", 0, 0, 0.6043], ["S", "1b", "1/3", "2/3", 0.1374]], "relaxed_in": "r²SCAN", "starting_structure": "a calculated one from the Open Quantum Materials Database"}, "values": {"bulk_modulus_GPa": 61.9, "shear_modulus_GPa": 21.6, "young_modulus_GPa": 57.9, "poisson_ratio": 0.34, "elastically_stable": true, "elastic_constants_GPa": {"C11": 90.7, "C12": 48.5, "C13": 41.6, "C33": 114, "C44": 17.7, "C14": -1.2}, "density_g_per_cm3": 4.99, "hydrostatic_bulk_modulus_GPa": 61.8, "bulk_modulus_bounds_GPa": [61.8, 62.0], "shear_modulus_bounds_GPa": [20.9, 22.2], "universal_anisotropy_index": 0.31, "bulk_over_shear_modulus": 2.87, "young_moduli_along_x_y_z_GPa": [60.6, 60.6, 88.7], "linear_compressibilities_along_x_y_z_per_TPa": [5.83, 5.83, 4.53], "longitudinal_sound_speed_km_per_s": 4.26, "transverse_sound_speed_km_per_s": 2.08, "mean_sound_speed_km_per_s": 2.34, "debye_temperature_K": 241, "minimum_lattice_thermal_conductivity_W_per_m_K": 0.56}, "ground_state": {"method": "r²SCAN", "program": "dft", "energy_above_hull_meV_per_atom": 41, "magnetic_order": "none"}, "run_times": {"this_property": ["r²SCAN relaxation in a fixed cell for the elastic constants, 5 runs (4 atoms, 240 k-points): from 12 s (3 steps) to 28 s (4 steps) on 4 vCPUs (AMD EPYC), summing to 2.0 min."]}}